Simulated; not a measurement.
{"formula": "CsTlSnO3", "space_group": "C2/c", "property": "effective masses", "method": {"name": "r²SCAN without spin–orbit coupling or phonons, as the bare bands' conductivity masses, averaged over each edge's carriers at 300 K", "program": "The DFT code and BoltzTraP2 26.3.1", "known_error": "In our tests against HSE06 with spin–orbit coupling, r²SCAN's mean masses were 8% off for the electrons of 12 semiconductors and 13% off for the holes of nine, which were mostly too light."}, "notes": ["A carrier's mass is the harmonic mean over directions.", "The distance to the next band is the least at one k-point, among the states within 0.1 eV of the edge.", "Spin–orbit coupling on its heavy atoms can change the masses markedly.", "Coordinates of k are in the reciprocal axes of the conventional cell.", "The remaining notes are on the crystal's structure and ground state.", "The gap in r²SCAN is typically 20 to 30% too narrow, by our tests."], "values": {"electron_mass_mₑ": 0.74, "electron_masses_by_direction_mₑ": {"at 10° from [10−1]": 0.69, "at 23° from the normal to the ab plane": 0.73, "along b": 0.81}, "electron_density_of_states_mass_mₑ": 0.73, "effective_density_of_conduction_states_at_300_K_per_cm3": 1.6e+19, "conduction_bottom_at": "zone-boundary point k = (0, 1, 0)", "distance_to_the_next_conduction_band_eV": 0.64, "hole_mass_mₑ": 1.1, "hole_masses_by_direction_mₑ": {"at 3° from c": 0.38, "at 3° from the normal to the bc plane": 11, "along b": 48}, "hole_density_of_states_mass_mₑ": 5.5, "effective_density_of_valence_states_at_300_K_per_cm3": 3.2e+20, "valence_top_at": "zone-boundary point k = (0.5, 0.5, −0.5)", "distance_to_the_next_valence_band_eV": 0.0}, "structure": {"cell": {"a": 7.118, "b": 13.744, "c": 5.591, "beta": 103.61}, "sites": [["Cs", "4e", 0, 0.1009, 0.25], ["Tl", "4e", 0, 0.7075, 0.25], ["Sn", "4e", 0, 0.449, 0.25], ["O", "4e", 0, 0.3078, 0.25], ["O", "8f", 0.1703, 0.4583, 0.9864]], "relaxed_in": "r²SCAN", "starting_structure": "a calculated one from the Alexandria database"}, "ground_state": {"method": "r²SCAN", "program": "dft", "energy_above_hull_meV_per_atom": 99, "magnetic_order": "none"}, "run_times": {"this_property": ["r²SCAN single point with band energies, 6 runs (12 atoms, 45 k-points): from 7 s (bands at 320 k-points) to 26 s (bands at 64 k-points) on 16 vCPUs, summing to 94 s.", "r²SCAN single point with band energies (12 atoms, 45 k-points, bands at 1 k-point): 11 s on 4 vCPUs (Intel Xeon).", "BoltzTraP2, band interpolation and Boltzmann transport (12 atoms, 4 bands, 771 irreducible k-points): 23 s on 4 vCPUs (AMD EPYC).", "Together these used 27 vCPU-minutes."]}}